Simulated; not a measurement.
{"formula": "BaCaZnF6", "space_group": "Imma", "property": "large polarons", "method": {"name": "r²SCAN, by Fröhlich's model and Feynman's solution of it, from the band masses, the Born charges and the vibrations at Γ", "program": "dft", "known_error": "In our tests on six simple semiconductors and halides, the electrons' coupling lay within 20% of the value that follows from measurements in five (listed by Devreese, arXiv:cond-mat/0004497) and was half of it in CuCl (whose measured phonon we took from memory), and holes, edges of d or f bands and compounds of Pb, Bi or Po weren't tested."}, "notes": ["Masses are in electron masses, at the polar phonons' energy from each band edge, and α is the Fröhlich coupling. The model leaves out short-range forces, which can trap a carrier whatever its α.", "Here k is in the reciprocal vectors of the cell that is given.", "The remaining notes are on the crystal's structure and ground state.", "The gap of a halide in r²SCAN is typically 25 to 35% too narrow, by our tests."], "caution": "Some of these results are doubtful; see the notes after them.", "values": {"electron_frohlich_coupling": 5.08, "electron_polaron_binding_meV": 212, "electron_polaron_mass_m_e": 2.2, "hole_frohlich_coupling": 11.4, "hole_polaron_binding_meV": null, "hole_polaron_mass_m_e": null, "mean_longitudinal_polar_phonon_meV": 39}, "structure": {"cell": {"a": 7.146, "b": 7.309, "c": 10.106}, "sites": [["Ba", "4e", 0, 0.25, 0.5859], ["Ca", "4a", 0, 0, 0], ["Zn", "4c", 0.25, 0.25, 0.25], ["F", "4e", 0, 0.25, 0.1511], ["F", "4e", 0, 0.25, 0.8663], ["F", "16j", 0.201, 0.0568, 0.3845]], "relaxed_in": "r²SCAN", "starting_structure": "a calculated one from the Alexandria database"}, "ground_state": {"method": "r²SCAN", "program": "dft", "energy_above_hull_meV_per_atom": 61, "magnetic_order": "none"}, "notes_on_the_results": {"notes": ["ε∞ is 2.32 and ε₀ is 14.2, and 1/ε∞ − 1/ε₀, as a mean over directions, is 0.355. The longitudinal polar modes that screen most lie between 15 and 59 meV. One mean stands for them only roughly.", "Electrons, at Γ: the conductivity mass is 0.54, and α uses ⟨√m⟩² = 0.54. Summed over the polar modes, α is 5.08, and with a mean phonon of 39 meV the length √(ħ/2mω) is 13.5 Å. The polaron is bound by 212 meV, and its mass is 2.2.", "Holes, at the zone-boundary point k = (0, 0, 1): the conductivity mass is 1.9, and α uses ⟨√m⟩² = 2.5. Summed over the polar modes, α is 11.37, and with a mean phonon of 38 meV the length √(ħ/2mω) is 6.3 Å. The polaron is bound by 629 meV, and its mass is 1700. With the band's anisotropy, the coupling is taken to add to the polaron's mass as α = 15.27 would in a round band. By direction and band, the masses run from about 1.2 to 24 or more, so one mass stands for them only roughly. The polaron's binding and mass count as no value, since so strongly coupled a carrier may well trap itself and hop, which a large polaron's model doesn't describe. At Γ the valence bands are within 0.03 eV of this edge, which a parabola with that conductivity mass wouldn't be, so the holes' values are rough."]}, "run_times": {"this_property": ["r²SCAN DFPT Γ-point phonons, permittivity and Born charges with their ground state (18 atoms, 48 k-points, further k-points of its own for the field's response): 25 s on 16 vCPUs (AMD EPYC).", "r²SCAN single point with band energies, 2 runs (18 atoms, 48 k-points, bands at 56 k-points): 6 s each on 16 vCPUs (AMD EPYC).", "Together these used 9.9 vCPU-minutes."]}}